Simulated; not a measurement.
{"series": "Ions by the loss of H from InHIₙ, in the gas", "what_changes": "the number of I ligands, n", "about": "These values are gathered from the members' own records, and the series may have further members that aren't given here. A pair of members is compared in the methods that have both. The methods disagree on it if two put it in opposite orders, each by more than any stated margin, and it's otherwise too close to tell if one is within that margin. Signs are counted likewise. A percentage is null where the mean size is within the margin. Agreement between methods doesn't show that they're right.", "quantities": [{"quantity": "the threshold at 0 K of dissociative attachment, with the electron on what is lost, in eV", "methods_and_checks": ["A threshold is the least energy that an electron has to bring for the parts at rest, with no barrier or resonance calculated, and a negative one means that the step gives out energy. Single points in PySCF, in a triple-zeta basis with diffuse functions (quadruple zeta for CCSD(T)), on ωB97X-D3(BJ) structures, with a shared spin–orbit shift and, unless the value is vertical, zero-point energy. A member may never have been made. Each ion has the lowest form that any start reached. Other isomers weren't searched for, and may lie lower. Thresholds of attachment aren't checked against measurements."], "members": [{"member": "e⁻ + InH → In + H⁻", "ωB97M-V": 1.72, "PBE0-D3(BJ)": 1.78, "r²SCAN-D4": 1.74, "B2GP-PLYP-D3(BJ)": 1.86, "CCSD(T)": 1.74}, {"member": "e⁻ + InHI → InI + H⁻", "ωB97M-V": 0.15, "PBE0-D3(BJ)": 0.28, "r²SCAN-D4": 0.32, "B2GP-PLYP-D3(BJ)": 0.2, "CCSD(T)": 0.1}, {"member": "e⁻ + InHI2 → InI2 + H⁻", "ωB97M-V": 1.96, "PBE0-D3(BJ)": 1.96, "r²SCAN-D4": 1.88, "B2GP-PLYP-D3(BJ)": 2.03, "CCSD(T)": 1.97}], "agreement": {"margin": 0.05, "all methods": {"on_each_member's_sign": {"agree": 3, "disagree": 0}, "on_each_pair's_order": {"agree": 3, "disagree": 0}}, "PBE0-D3(BJ) against ωB97M-V": {"on_each_member's_sign": {"agree": 3, "disagree": 0}, "on_each_pair's_order": {"agree": 3, "disagree": 0}, "mean_difference": 0.0633, "mean_absolute_difference_as_percent_of_the_mean_size": 5.0, "mean_absolute_difference_in_changes_between_members_as_percent_of_their_mean_size": 7.2}, "r²SCAN-D4 against ωB97M-V": {"on_each_member's_sign": {"agree": 3, "disagree": 0}, "on_each_pair's_order": {"agree": 3, "disagree": 0}, "mean_difference": 0.0367, "mean_absolute_difference_as_percent_of_the_mean_size": 7.0, "mean_absolute_difference_in_changes_between_members_as_percent_of_their_mean_size": 13.8}, "B2GP-PLYP-D3(BJ) against ωB97M-V": {"on_each_member's_sign": {"agree": 3, "disagree": 0}, "on_each_pair's_order": {"agree": 3, "disagree": 0}, "mean_difference": 0.0867, "mean_absolute_difference_as_percent_of_the_mean_size": 6.8, "mean_absolute_difference_in_changes_between_members_as_percent_of_their_mean_size": 5.0}, "CCSD(T) against ωB97M-V": {"on_each_member's_sign": {"agree": 3, "disagree": 0}, "on_each_pair's_order": {"agree": 3, "disagree": 0}, "mean_difference": -0.00667, "mean_absolute_difference_as_percent_of_the_mean_size": 2.1, "mean_absolute_difference_in_changes_between_members_as_percent_of_their_mean_size": 3.9}}}, {"quantity": "the threshold at 0 K of dissociative ionisation, in eV", "methods_and_checks": ["A threshold is the least energy that an electron has to bring for the parts at rest, with no barrier or resonance calculated, and a negative one means that the step gives out energy. Single points in PySCF, in a triple-zeta basis with diffuse functions (quadruple zeta for CCSD(T)), on ωB97X-D3(BJ) structures, with a shared spin–orbit shift and, unless the value is vertical, zero-point energy. A member may never have been made. Each ion has the lowest form that any start reached. Other isomers weren't searched for, and may lie lower. The check that follows covers only the members that are marked as within it. On 16 measured thresholds of dissociative ionisation (of halomethanes, three hydrides and three carbonyls), ωB97M-V is off by a mean of 0.25 eV (2.1%), which passes the limit of 3% that was set beforehand, as do its trends."], "members": [{"member": "e⁻ + InH → In⁺ + H + 2 e⁻", "ωB97M-V": 8.24, "PBE0-D3(BJ)": 8.19, "r²SCAN-D4": 8.33, "B2GP-PLYP-D3(BJ)": 8.1, "CCSD(T)": 8.21}, {"member": "e⁻ + InHI → InI⁺ + H + 2 e⁻", "ωB97M-V": 9.66, "PBE0-D3(BJ)": 9.57, "r²SCAN-D4": 9.72, "B2GP-PLYP-D3(BJ)": 9.46, "CCSD(T)": 9.6}, {"member": "e⁻ + InHI2 → InI2⁺ + H + 2 e⁻", "ωB97M-V": 10.12, "PBE0-D3(BJ)": 9.95, "r²SCAN-D4": 10.05, "B2GP-PLYP-D3(BJ)": 9.87, "CCSD(T)": 10.06}], "agreement": {"margin": 0.05, "all methods": {"on_each_member's_sign": {"agree": 3, "disagree": 0}, "on_each_pair's_order": {"agree": 3, "disagree": 0}}, "PBE0-D3(BJ) against ωB97M-V": {"on_each_member's_sign": {"agree": 3, "disagree": 0}, "on_each_pair's_order": {"agree": 3, "disagree": 0}, "mean_difference": -0.103, "mean_absolute_difference_as_percent_of_the_mean_size": 1.1, "mean_absolute_difference_in_changes_between_members_as_percent_of_their_mean_size": 6.4}, "r²SCAN-D4 against ωB97M-V": {"on_each_member's_sign": {"agree": 3, "disagree": 0}, "on_each_pair's_order": {"agree": 3, "disagree": 0}, "mean_difference": 0.0267, "mean_absolute_difference_as_percent_of_the_mean_size": 0.8, "mean_absolute_difference_in_changes_between_members_as_percent_of_their_mean_size": 8.5}, "B2GP-PLYP-D3(BJ) against ωB97M-V": {"on_each_member's_sign": {"agree": 3, "disagree": 0}, "on_each_pair's_order": {"agree": 3, "disagree": 0}, "mean_difference": -0.197, "mean_absolute_difference_as_percent_of_the_mean_size": 2.1, "mean_absolute_difference_in_changes_between_members_as_percent_of_their_mean_size": 5.9}, "CCSD(T) against ωB97M-V": {"on_each_member's_sign": {"agree": 3, "disagree": 0}, "on_each_pair's_order": {"agree": 3, "disagree": 0}, "mean_difference": -0.05, "mean_absolute_difference_as_percent_of_the_mean_size": 0.5, "mean_absolute_difference_in_changes_between_members_as_percent_of_their_mean_size": 1.6}}}, {"quantity": "the threshold at 0 K of dissociative attachment, with the electron on what remains, in eV", "methods_and_checks": ["A threshold is the least energy that an electron has to bring for the parts at rest, with no barrier or resonance calculated, and a negative one means that the step gives out energy. Single points in PySCF, in a triple-zeta basis with diffuse functions (quadruple zeta for CCSD(T)), on ωB97X-D3(BJ) structures, with a shared spin–orbit shift and, unless the value is vertical, zero-point energy. A member may never have been made. Each ion has the lowest form that any start reached. Other isomers weren't searched for, and may lie lower. Thresholds of attachment aren't checked against measurements."], "members": [{"member": "e⁻ + InH → In⁻ + H", "note": "One determinant may give only part of the spin–orbit lowering of the free In⁻, so thresholds that produce it may be too high.", "ωB97M-V": 2.24, "PBE0-D3(BJ)": 1.99, "r²SCAN-D4": 1.97, "B2GP-PLYP-D3(BJ)": 2.14, "CCSD(T)": 2.16}, {"member": "e⁻ + InHI → InI⁻ + H", "ωB97M-V": 0.23, "PBE0-D3(BJ)": 0.14, "r²SCAN-D4": 0.23, "B2GP-PLYP-D3(BJ)": 0.09, "CCSD(T)": 0.15}, {"member": "e⁻ + InHI2 → InI2⁻ + H", "ωB97M-V": -0.56, "PBE0-D3(BJ)": -0.65, "r²SCAN-D4": -0.61, "B2GP-PLYP-D3(BJ)": -0.73, "CCSD(T)": -0.62}], "agreement": {"margin": 0.05, "all methods": {"on_each_member's_sign": {"agree": 3, "disagree": 0}, "on_each_pair's_order": {"agree": 3, "disagree": 0}}, "PBE0-D3(BJ) against ωB97M-V": {"on_each_member's_sign": {"agree": 3, "disagree": 0}, "on_each_pair's_order": {"agree": 3, "disagree": 0}, "mean_difference": -0.143, "mean_absolute_difference_as_percent_of_the_mean_size": 14.2, "mean_absolute_difference_in_changes_between_members_as_percent_of_their_mean_size": 5.7}, "r²SCAN-D4 against ωB97M-V": {"on_each_member's_sign": {"agree": 3, "disagree": 0}, "on_each_pair's_order": {"agree": 3, "disagree": 0}, "mean_difference": -0.107, "mean_absolute_difference_as_percent_of_the_mean_size": 10.6, "mean_absolute_difference_in_changes_between_members_as_percent_of_their_mean_size": 9.6}, "B2GP-PLYP-D3(BJ) against ωB97M-V": {"on_each_member's_sign": {"agree": 3, "disagree": 0}, "on_each_pair's_order": {"agree": 3, "disagree": 0}, "mean_difference": -0.137, "mean_absolute_difference_as_percent_of_the_mean_size": 13.5, "mean_absolute_difference_in_changes_between_members_as_percent_of_their_mean_size": 2.5}, "CCSD(T) against ωB97M-V": {"on_each_member's_sign": {"agree": 3, "disagree": 0}, "on_each_pair's_order": {"agree": 3, "disagree": 0}, "mean_difference": -0.0733, "mean_absolute_difference_as_percent_of_the_mean_size": 7.3, "mean_absolute_difference_in_changes_between_members_as_percent_of_their_mean_size": 0.7}}}]}